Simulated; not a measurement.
{"formula": "SrLa2Br8", "space_group": "C2/m", "property": "spin–orbit splittings at the band edges", "method": {"name": "r²SCAN with spin–orbit coupling", "program": "dft", "known_error": "In our tests on 11 semiconductors with no atom heavier than tellurium, r²SCAN's split-off energies were typically 5% under the measured ones (in Carrier and Wei, arXiv:cond-mat/0403409), while its gaps are usually too narrow, and its spin splittings have had only one test against measurement (Sakano et al., arXiv:1205.3005)."}, "notes": ["The bands, and so the gap, were made self-consistent with spin–orbit coupling, with no atom moved.", "The crystal has an inversion, which with time reversal keeps every level twofold, so no band's spins are split.", "Coordinates of k are in the reciprocal axes of the conventional cell.", "The remaining notes are on the crystal's structure and ground state.", "The gap of a halide in r²SCAN+rVV10 is typically 25 to 35% too narrow, by our tests."], "values": {"r²SCAN_gap_without_the_coupling_eV": 3.5, "r²SCAN_gap_with_the_coupling_eV": 3.36, "valence_top_at": "Γ", "conduction_bottom_at": "near k = (1, 0.33, 0)", "valence_spin_splitting_meV": 0, "valence_spin_splitting_coefficient_α_eV_Å": 0, "conduction_spin_splitting_meV": 0, "conduction_spin_splitting_coefficient_α_eV_Å": 0}, "structure": {"cell": {"a": 21.577, "b": 4.335, "c": 7.705, "beta": 88.86}, "sites": [["Sr", "2a", 0, 0, 0], ["La", "4i", 0.3377, 0, 0.6692], ["Br", "4i", 0.1083, 0, 0.5479], ["Br", "4i", 0.1426, 0, 0.0433], ["Br", "4i", 0.2658, 0, 0.3144], ["Br", "4i", 0.4793, 0, 0.7399]], "relaxed_in": "r²SCAN+rVV10", "starting_structure": "a calculated one from the Alexandria database"}, "ground_state": {"method": "r²SCAN+rVV10", "program": "dft", "energy_above_hull_meV_per_atom": 52, "magnetic_order": "none"}, "notes_on_the_results": {"notes": ["Without the coupling, neither edge is a threefold level that lies clear of the other bands, so no split-off energy is given."]}, "run_times": {"this_property": ["r²SCAN single point, 2 runs (11 atoms): 9 s (36 k-points) and 14 s (135 k-points) on 4 vCPUs (Intel Xeon).", "r²SCAN single point with band energies (11 atoms, 36 k-points, bands at 63 k-points): 10 s on 16 vCPUs (Intel Xeon).", "r²SCAN single point with band energies (11 atoms, 36 k-points, bands at 19 k-points): 11 s on 4 vCPUs (Intel Xeon).", "r²SCAN+SOC single point with band energies (11 atoms, 36 k-points, with a search for the band edges over many further k-points): 20 s on 16 vCPUs (Intel Xeon).", "Together these used 10 vCPU-minutes."]}}